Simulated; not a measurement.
{"property": "segregation of a dopant, solute or vacancy to a planar fault", "host": "Al", "host_structure": "fcc", "fault": "intrinsic stacking fault on (1 1 1)", "guest": "Mn on a site of Al", "series": ["Guests on sites of Al at the intrinsic stacking fault on (1 1 1) in fcc Al"], "definition": "A segregation energy is that of the cell with the guest at a site, less that with it at the reference, 12.7 Å from the fault's middle. A negative one means that the fault binds the guest.", "method": "r²SCAN, with plane waves and PAW, in a fixed periodic cell of 132 sites, in which the faults lie 25 Å apart and the guest 9.8 Å from its images. The learned potential PET-MAD, which knows no charge, relaxed 15 starts, with the guest or its neighbours pushed off each site. r²SCAN relaxed every atom, from each ideal site, keeping each start's symmetry. The plane waves faded out smoothly about a cutoff of 480 eV, with Gaussian smearing of 0.2 eV, and energies are taken to zero width. It was relaxed on 4×4×1 k-points, and its energy is on 10×10×3. The DFT code's search for lower electronic states ran on each final structure, on the coarser mesh, and included magnetic ones. PBEsol and RPBE repeated the main sites as single points on r²SCAN's structures, at 360 and 360 eV. The structures were scaled by 1.005 for PBEsol and 1.018 for RPBE, which brings the pure host to that functional's own volume. There is no spin–orbit coupling, and no vibration or temperature. Neighbours are listed out to 3.45 Å, or to 1.22 times the nearest one's distance if that is more.", "known_errors": "No segregation energy has been checked directly. The changes that they imply in an intrinsic fault's energy missed their check against four measured alloys of Cu and Ag, with 5 to 10% of solute: all fell, as measured, but the median error was 75% (8 mJ/m²), and the three of Cu fell too far. Wider or longer cells, or denser k-meshes, moved the energies of ten substitutional solutes in nonmagnetic elemental metals by 0.005 eV (5%) on average, and at most by 0.02. Larger cells weren't tried in compounds. A search with three times the starts and no symmetry changed one of 13 cases drawn at random, none of them an interstitial, by over 0.01 eV. That was Ni in TiN, by 0.06, which can leave its site in several directions. A metal's expansion is an estimate, corrected by the finer mesh's stress and a guessed stiffness, and can differ by 0.05 Å from its relaxed structure's.", "doubts": ["Some of these results are doubtful; see the notes after them."], "segregation_energy_on_the_site_nearest_the_fault's_middle_eV": {"r2SCAN": 0.016, "PBEsol": 0.067, "RPBE": 0.053}, "agreement": "The methods agree on the sign. They span 0.051, or 112% of their mean size.", "lowest_site_near_the_fault": {"height_ang": -5.79, "segregation_energy_eV": {"r2SCAN": -0.008, "PBEsol": -0.038, "RPBE": -0.028}}, "sites": [{"height_ang": -1.17, "segregation_energy_eV": {"r2SCAN": 0.016, "PBEsol": 0.067, "RPBE": 0.053}, "r2SCAN": {"without_the_guest": {"stacking": "hexagonal", "neighbours_ang": "6 Al at 2.825, 3 Al at 2.836, 3 Al at 2.852"}, "neighbours_ang": "9 Al at 2.793, 3 Al at 2.810", "move_off_the_site_ang": 0.03, "moment_muB": 3.33, "segregation_on_the_coarser_mesh_eV": 0.043}}, {"height_ang": -3.49, "segregation_energy_eV": {"r2SCAN": 0.026, "PBEsol": 0.081, "RPBE": 0.064}, "r2SCAN": {"without_the_guest": {"stacking": "cubic", "neighbours_ang": "9 Al at 2.824, 3 Al at 2.836"}, "neighbours_ang": "3 Al at 2.785, 6 Al at 2.794, 3 Al at 2.799", "move_off_the_site_ang": 0.03, "moment_muB": 3.34, "segregation_on_the_coarser_mesh_eV": 0.045}}, {"height_ang": -5.79, "segregation_energy_eV": {"r2SCAN": -0.008, "PBEsol": -0.038, "RPBE": -0.028}, "r2SCAN": {"without_the_guest": {"stacking": "cubic", "neighbours_ang": "9 Al at 2.824, 3 Al at 2.826"}, "neighbours_ang": "3 Al at 2.773, 9 Al at 2.788", "move_off_the_site_ang": 0.01, "moment_muB": 3.25, "segregation_on_the_coarser_mesh_eV": 0.002}}, {"height_ang": -10.41, "segregation_energy_eV": {"r2SCAN": -0.027}, "r2SCAN": {"without_the_guest": {"stacking": "cubic", "neighbours_ang": "12 Al at 2.825"}, "neighbours_ang": "6 Al at 2.783, 6 Al at 2.788", "move_off_the_site_ang": 0.0, "moment_muB": 3.26, "segregation_on_the_coarser_mesh_eV": -0.02}}, {"height_ang": -12.72, "role": "the reference", "stands_at_eV": 0.0, "r2SCAN": {"without_the_guest": {"stacking": "cubic", "neighbours_ang": "12 Al at 2.826"}, "neighbours_ang": "12 Al at 2.786", "move_off_the_site_ang": 0.0, "moment_muB": 3.28}}], "change_in_the_fault's_energy_for_each_percent_of_those_sites_mJ_per_m2": {"about": "It's an estimate for dilute guests spread at random, with no segregation. One part sums the energies on the 6 atomic planes of Al nearest the fault, and is uncertain by about 3.8, from the reference alone. The other is from the clean fault's energies in the DFT code under biaxial strains of ±2%, as each per cent changes the lattice by −0.081%, taken as alike along all axes.", "r2SCAN": 1.6, "its_parts": {"from_the_sites": 1.6, "from_the_lattice": 0.0}}, "relaxation_volume_at_the_reference_from_the_cell's_pressure_r2SCAN_ang3": -3.9, "clean_fault_r2SCAN": {"energy_mJ_per_m2": 159, "expansion_along_the_normal_ang": 0.05, "volume_for_each_site_ang3": 15.98}, "perfect_crystal_r2SCAN": {"space_group": "Fm-3m (225)", "unstrained_cell_to_which_the_indices_refer": {"a_ang": 3.995, "b_ang": 3.995, "c_ang": 3.995, "alpha": 90.0, "beta": 90.0, "gamma": 90.0}, "bulk_modulus_at_fixed_shape_and_sites_GPa": 92}, "structures_r2SCAN": {"about": "The atoms are those nearest the guest, in Å from it, with z along the fault's normal.", "cell_ang": [[8.475, -4.893, 0.0], [0.0, 9.786, 0.0], [0.0, 0.0, 25.431]], "at_a_height_of_-1.17_ang": ["Mn 0.000 0.000 0.000", "Al 1.403 0.810 2.272", "Al 0.000 -1.620 2.272", "Al -1.403 0.810 2.272", "Al 1.389 2.424 -0.029", "Al 2.794 -0.009 -0.029", "Al -1.405 -2.415 -0.029", "Al 1.405 -2.415 -0.029", "Al -2.794 -0.009 -0.029", "Al -1.389 2.424 -0.029", "Al 1.394 0.805 -2.303", "Al 0.000 -1.610 -2.303", "Al -1.394 0.805 -2.303", "Al -2.849 -1.645 2.303", "Al 2.849 -1.645 2.303", "Al 0.000 3.290 2.303", "Al -2.846 -1.643 -2.348", "Al 2.846 -1.643 -2.348", "Al 0.000 3.286 -2.348", "Al 0.000 0.000 4.605", "Al 2.812 3.257 2.284", "Al 4.227 0.807 2.284", "Al -1.415 -4.064 2.284", "Al 1.415 -4.064 2.284", "Al -4.227 0.807 2.284", "Al -2.812 3.257 2.284", "Al -4.236 -2.446 -0.034", "Al 0.000 4.892 -0.034", "Al 4.236 -2.446 -0.034", "Al 2.808 3.254 -2.338"], "at_the_reference": ["Mn 0.000 0.000 0.000", "Al 1.394 0.805 -2.273", "Al -1.394 -0.805 2.273", "Al 1.394 -0.805 2.273", "Al 0.000 -1.610 -2.273", "Al 0.000 1.610 2.273", "Al -1.394 0.805 -2.273", "Al 1.394 2.414 0.000", "Al 2.787 0.000 0.000", "Al -1.394 -2.414 0.000", "Al 1.394 -2.414 0.000", "Al -2.787 0.000 0.000", "Al -1.394 2.414 0.000", "Al 2.845 1.643 2.310", "Al -2.845 -1.643 -2.310", "Al 0.000 -3.285 2.310", "Al 2.845 -1.643 -2.310", "Al -2.845 1.643 2.310", "Al 0.000 3.285 -2.310", "Al -4.221 -0.805 2.302", "Al 2.808 3.253 -2.302", "Al -2.808 -3.253 2.302", "Al 4.221 0.805 -2.302", "Al -1.414 -4.058 -2.302", "Al 2.808 -3.253 2.302", "Al 1.414 -4.058 -2.302", "Al 4.221 -0.805 2.302", "Al -4.221 0.805 -2.302", "Al -1.414 4.058 2.302", "Al -2.808 3.253 -2.302"]}, "notes_on_the_results": {"doubts": ["The two farthest sites differ by 0.027 eV, or 104% of the largest energy near the fault, so the reference is that uncertain.", "In PBEsol the largest moments at the main sites are 2.49, 2.59, 2.61 and 2.41 μB, unlike r²SCAN's, so its energies are of another magnetic state."]}, "run_times": ["r²SCAN relaxation of the perfect crystal, in the DFT code (1 atoms): 9 s on 8 vCPUs (AMD EPYC).", "r²SCAN relaxation of a fault, with single points of it and of the perfect crystal, in the DFT code (11 atoms): 44 s on 16 vCPUs (AMD EPYC).", "a search of a guest's sites and forms on the learned potential PET-MAD (132 atoms): 45 s on 16 vCPUs (AMD EPYC).", "r²SCAN runs of the wide cell without a guest, in the DFT code, 2 runs (132 atoms): 49 to 72 s each on 16 vCPUs (AMD EPYC, Intel Xeon).", "r²SCAN relaxation and single point of a guest at one site, in the DFT code, 5 runs (132 atoms): 342 to 875 s each on 16 vCPUs (AMD EPYC, AMD EPYC 9755, Intel Xeon).", "PBEsol search for the perfect crystal's volume, in the DFT code (1 atoms): 4 s on 8 vCPUs (AMD EPYC).", "PBEsol single points on r²SCAN's structures, in the DFT code, 4 runs (132 atoms): 197 to 606 s each on 16 vCPUs (AMD EPYC, Intel Xeon).", "RPBE search for the perfect crystal's volume, in the DFT code (1 atoms): 5 s on 8 vCPUs (AMD EPYC).", "RPBE single points on r²SCAN's structures, in the DFT code, 4 runs (132 atoms): 293 to 592 s each on 16 vCPUs (AMD EPYC 9755, Intel Xeon)."]}